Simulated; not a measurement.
{"formula": "La2O2(CO3)", "space_group": "Cmcm", "property": "electric field gradients and quadrupole couplings", "method": {"name": "r²SCAN", "program": "dft", "known_error": "In our tests on 74 crystals, 83 quadrupole couplings of various elements lay typically 10% from the measured ones, and within 25% four times in five, though small ones can be far off."}, "notes": ["The gradients are for atoms at rest. Vzz is the tensor's principal value of largest size. A coupling is the size of eQVzz/h, for the isotope's tabulated quadrupole moment Q (Stone, IAEA, INDC(NDS)-0833, 2021). A site's number counts its element's sites in the structure's order.", "The remaining notes are on the crystal's structure and ground state.", "The gap in r²SCAN is typically 20 to 30% too narrow, by our tests."], "caution": "Some of these results are doubtful; see the notes after them.", "structure": {"cell": {"a": 4.017, "b": 7.178, "c": 15.992}, "sites": [["La", "8f", 0, 0.1657, 0.0953], ["C", "4c", 0, 0.4273, 0.25], ["O", "4c", 0, 0.2497, 0.25], ["O", "8f", 0, 0.1652, 0.5569], ["O", "8f", 0, 0.4872, 0.679]], "relaxed_in": "r²SCAN", "starting_structure": "a guess, made by putting other elements into another crystal's structure, and relaxing or resizing it with learned potentials"}, "values": {"sites": {"La": {"Vzz_1e21_V_per_m2": -7.07, "asymmetry": 0.3, "Vzz_axis": "towards a neighbouring O", "isotope": "139La", "quadrupole_coupling_size_MHz": 35.2, "highest_NQR_line_MHz": 7.48}, "C": {"Vzz_1e21_V_per_m2": 2.95, "asymmetry": 0.14}, "O1": {"Vzz_1e21_V_per_m2": 10.8, "asymmetry": 0.9, "isotope": "17O", "quadrupole_coupling_size_MHz": 6.66, "highest_NQR_line_MHz": 1.79}, "O2": {"Vzz_1e21_V_per_m2": -0.93, "asymmetry": 0.4, "isotope": "17O", "quadrupole_coupling_size_MHz": 0.576, "highest_NQR_line_MHz": 0.168}, "O3": {"Vzz_1e21_V_per_m2": 12.4, "asymmetry": 0.9, "isotope": "17O", "quadrupole_coupling_size_MHz": 7.7, "highest_NQR_line_MHz": 2.07}}}, "ground_state": {"method": "r²SCAN", "program": "dft", "energy_above_hull_meV_per_atom": 22, "magnetic_order": "none"}, "notes_on_the_results": {"notes": ["Where the asymmetry is near 1, Vzz's sign and axis say little.", "The remaining notes are on the crystal's structure and ground state.", "The crystal lies 22 meV per atom above another structure of this formula, one from the Materials Project in space group C2/c."]}, "run_times": {"this_property": ["r²SCAN single point with electric field gradients (16 atoms, 192 k-points): 17 s on 4 vCPUs (AMD EPYC)."]}}